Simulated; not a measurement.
{"formula": "Fr2MnCl4", "space_group": "I4/mmm", "property": "band gap", "method": {"name": "HSE06, without phonons or spin–orbit coupling, but for the values that name the coupling", "program": "dft"}, "notes": ["Whether the gap is direct is judged in the zone of the magnetic cell, which is twice as large as the crystal's primitive cell and folds its bands.", "Excitations within a partly filled d shell can absorb light far below this gap.", "That is with the moments along c, and is only an estimate, since a magnet's band edges may be other states in the two methods.", "The remaining notes are on the crystal's structure and ground state.", "Nearly all the compounds of Fr from which the hull is built are copies of like elements' compounds, so a missing competing phase is likelier than usual.", "r²SCAN+U+rVV10 can choose the wrong magnetic order, or give one to a crystal that really has none."], "values": {"band_gap_eV": 5.17, "gap_type": "indirect", "least_direct_gap_eV": 5.39, "band_gap_with_spin_orbit_eV": 5.16, "sizes_of_the_largest_moments_within_atomic_spheres_μB": {"Mn": 4.48}}, "structure": {"cell": {"a": 5.149, "c": 17.108}, "sites": [["Fr", "4e", 0, 0, 0.3547], ["Mn", "2a", 0, 0, 0], ["Cl", "4c", 0, 0.5, 0], ["Cl", "4e", 0, 0, 0.1474]], "relaxed_in": "r²SCAN+U+rVV10 (U = 1.7 eV on Mn)", "starting_structure": "a guess, made by putting other elements into another crystal's structure, with its cell estimated from like compounds, by learned potentials and a fit to DFT's volumes"}, "ground_state": {"method": "r²SCAN+U+rVV10", "program": "dft", "energy_above_hull_meV_per_atom": 2, "band_gap_eV": 4.43, "band_gap_with_spin_orbit_eV": 4.43, "magnetic_order": "antiferromagnetic"}, "notes_on_the_results": {"notes": ["The gap with spin–orbit coupling is HSE06's, less the 0.01 eV that the coupling takes from the gap in r²SCAN+U+rVV10 on this structure."], "on_the_method": {"known_error": "We have no test on such salts of divalent manganese, and in our tests on ten ionic halides without moments, to which it gave 4 to 6 eV, HSE06 was 1.1 to 2.6 eV narrower than the measured band gap."}}, "run_times": {"this_property": ["HSE06 single point with band energies (14 atoms, 15 k-points, bands at 8 k-points, spin-polarised): 37 s on 32 vCPUs (Intel Xeon)."]}}